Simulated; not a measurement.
{"title": "HCl splitting its H–Cl bond, from starts over ZnCl and O, on bare amorphous InGaZnO₄ (after 1 HCl)", "sort": "a cation's further halogenation", "process": "chemical etching, by neutral molecules or atoms in a vacuum, with no ions, light or solvent", "equation": "*ZnCl + HCl(g) → *ZnCl–Cl + H (on 1 O)", "notation": "A star marks an atom that is bound to the rest of the solid, a dot a dangling bond, and (g) one molecule or atom in the gas. A cation is written with every halogen that touches it, shared ones included, and without its other anions, so that isn't its valence.", "surface": "bare amorphous InGaZnO₄. The surface had already been through *Zn + *O + HCl(g) → *Zn–Cl + *O–H. Each earlier step gave the lowest such product that a search found, whatever its barrier.", "molecules": ["HCl, hydrogen chloride"], "series": [{"series": "A molecule parts over two of the surface's atoms (the etchant: HCl; the proton's relay: none; the earlier steps: 1 × HCl on one cation; the atoms to which its halves are drawn: a cation and O)", "what_changes": "the surface and its site", "here": "bare amorphous InGaZnO₄; Zn and O"}, {"series": "A molecule parts over two of the surface's atoms (the etchant: HCl; the proton's relay: none; the surface: bare amorphous InGaZnO₄; the atoms to which its halves are drawn: Zn and O; the earlier steps' gas: HCl)", "what_changes": "the number of earlier steps on that atom", "here": "1"}, {"series": "A molecule parts over two of the surface's atoms (the etchant: HX; the proton's relay: none; the surface: bare amorphous InGaZnO₄; the earlier steps: 1 × HX on one Zn; the atoms to which its halves are drawn: Zn and O)", "what_changes": "the halogen X", "here": "Cl"}], "method": {"slab": "The slab was cut from a glass that the learned potential PET-MAD-S 1.6 quenched from the melt, and that r²SCAN+rVV10 relaxed to zero stress. Its lower part is held, and carries three split water molecules. That potential placed the water, and annealed the slab, and r²SCAN+rVV10 then chose among several forms. For this record DFT relaxed all but the 49 held atoms of the slab's 95 (Ga₁₂In₁₂Zn₁₂H₇O₅₁Cl), in a periodic cell of 10.83 by 10.76 Å at 88° (1.16 nm²) that is 25 Å high. The cell's sides and the held atoms' places were set beforehand, with our DFT code, another plane-wave PAW code.", "dft": "Plane-wave PAW DFT in VASP 6.6.1, with a cutoff of 500 eV, the Γ point alone, Gaussian smearing of 0.01 eV and a dipole correction. Each gas is one molecule in a box, at the same cutoff. The PAW datasets are VASP's Cl_h, Ga_d, H_GW, In_d, O_GW_new and Zn_GW, whose projectors are applied in real space on slabs. Structures were converged on r²SCAN+rVV10's own forces, to 0.03 eV/Å unless a doubt says otherwise, by our optimiser, in which a learned potential only chooses the next point. Each energy is then a single point from a fresh start, with its total moment held at a whole number. Where a closed shell on a slab had orbitals that polarise easily, or a narrow gap, a start with opposed moments was tried too, and a triplet if that won, if the gap was narrow or, in r²SCAN+rVV10, if one atom had filled and empty levels close together. A molecule with a small gap was tried at other total moments. Other methods began from r²SCAN+rVV10's moments, and on a slab kept an open shell's total. The lowest state is given, and that search can miss a lower one. The values in HSE06-D3(BJ), rev-vdW-DF2 and RPBE are such single points on r²SCAN+rVV10's structures, and not those methods' own minima or saddles. RPBE has no dispersion term, so can put a state that dispersion binds, as it does a large adsorbed molecule, far too high. Short launches in RPBE start each run, seed its spins, and print the charges of r²SCAN+rVV10's orbitals, which they then hold still. Their energies and forces, of which VASP can warn, aren't used. HSE06's exact exchange is on VASP's coarser grid (PRECFOCK = Fast), which by an estimate puts about 1% of such cases off by 0.02 to 0.05 eV, or over 10% of a small value.", "search": "Paths were searched with the potential PET-MAD (PET-MAD-S 1.6, learned from r²SCAN without spin), with D3(BJ) added. From 5 choices of reacting atoms it relaxed 110 poses with the bonds half made, tried to climb from 9 of them to saddles, and drove the bonds from 10 other starts, and found 11 paths, repeats included. The choices were of these sorts: over two atoms that aren't bonded; over two bonded atoms. 5 of the lowest paths were then tried in DFT. The record gives one that runs downhill from the gas if there is one, and otherwise the lowest, preferring those without side reactions. Each saddle has a negative curvature in DFT, and was followed down on both sides. A lower path, or another reaction altogether, may exist. Any barrier between the gas and the path's start wasn't searched for in DFT. Beside those counts, a second search from 27 new starts, with another learned potential, offered DFT two further paths. DFT also relaxed an adsorbed form that an earlier search had met on this surface, for this step or another. That gave the adsorbed complex.", "zero_point_terms": "They are harmonic, from the vibrations of 10 atoms at and around the reacting bonds, with all the others held. DFT's are from central differences of 0.03 Å, which soften the turning of an X–H, so that a free H₂'s or HF's reads up to about 200i cm⁻¹. "}, "known_errors": ["This sort of step hasn't been checked against measurements. Where 17 saddles from the same search were set against experiments, mostly for small molecules on silicon and metals, r²SCAN+rVV10's energy from the gas was off by 0.38 eV on average (70% of their mean size), and too low in 16. These checks, and any counts of repeated searches, are from calculations in our DFT code, another code. The quickest 26 of 28 steps that were searched afresh in both codes had the same sort of outcome, though in one a search found only a part of the path. Their r²SCAN+rVV10 barriers and other energies differed by a mean 0.018 eV (under 2%), and by at most 0.05 eV but for two reaction energies (0.13 and 0.28 eV), whose searches probably found different products. The other 2 weren't compared.", "In a random 44 steps with a whole barrier, a harder search from another seed moved that by a mean 0.04 eV (3%), and lowered no highest saddle by over 0.05 eV, but in two it found only a barrier 0.3 or 0.5 eV (5 or 48%) higher. Of eight with a partial or stray path, it lowered one by 1.05 eV (75% of those barriers' mean). Of 11 with no barrier, it gave a saddle in one. ", "Energies are electronic ones, extrapolated to no smearing, with no zero-point, thermal or entropy terms and no spin–orbit coupling. They hold for this slab and coverage, and the slab's size wasn't varied for this case.", "A surface that earlier steps prepared may not be in its lowest form. "], "doubts": ["This is one patch of 1.2 nm² of one glass, whose sites differ from each other and from other patches'.", "Some of these results are doubtful; see the notes after them."], "reacting_bonds": {"mechanism_searched": "The molecule's Cl goes to Zn. Its H is drawn towards O, but may end elsewhere.", "site_and_mechanism": "over two bonded atoms", "bonds_to_form": ["Zn62–Cl96"], "bonds_to_break": ["Cl96–H97"], "pairs_that_the_search_drew_together": ["O71–H97"], "bonds_free_to_break_or_stay": ["Zn62–O71"]}, "outcome": "One saddle was found on the path. The lowest product found is another form of *ZnCl–Cl + H (on 1 O).", "values": [{"quantity": "barrier", "definition": "The energy of the saddle less that of the adsorbed complex. The path itself starts 0.31 eV above the latter, and no barrier between those two was calculated.", "eV": {"r²SCAN+rVV10": 0.34, "HSE06-D3(BJ)": 0.32, "rev-vdW-DF2": 0.34, "RPBE": 0.29}, "agreement": "The slab's 3 methods with dispersion span 0.02 eV, or 6% of r²SCAN+rVV10's value.", "zero_point_term_to_add_eV": {"r²SCAN+rVV10": -0.04}}, {"quantity": "saddle's energy from the gas", "definition": "The energy of the saddle less that of the reactants apart. It's negative where the saddle lies below the gas's level.", "eV": {"r²SCAN+rVV10": -0.35, "HSE06-D3(BJ)": -0.31, "rev-vdW-DF2": -0.27, "RPBE": 0.13}, "agreement": "The slab's 3 methods with dispersion agree on the sign, and span 0.08 eV, or 23% of r²SCAN+rVV10's value. RPBE, without dispersion, has the opposite sign to r²SCAN+rVV10.", "zero_point_term_to_add_eV": {"r²SCAN+rVV10": 0.0}}, {"quantity": "reverse barrier", "definition": "The energy of the saddle less that of the path's end.", "eV": {"r²SCAN+rVV10": 0.6, "HSE06-D3(BJ)": 0.67, "rev-vdW-DF2": 0.51, "RPBE": 0.57}, "agreement": "The slab's 3 methods with dispersion span 0.16 eV, or 27% of r²SCAN+rVV10's value.", "zero_point_term_to_add_eV": {"r²SCAN+rVV10": -0.13}}, {"quantity": "adsorption energy", "definition": "The energy of the adsorbed complex less that of the reactants apart. It's negative where the gas binds, before it reacts. Only places near the reacting sites were searched.", "eV": {"r²SCAN+rVV10": -0.69, "HSE06-D3(BJ)": -0.63, "rev-vdW-DF2": -0.6, "RPBE": -0.16}, "agreement": "The slab's 3 methods with dispersion agree on the sign, and span 0.09 eV, or 13% of r²SCAN+rVV10's value. RPBE, without dispersion, has the same sign as r²SCAN+rVV10.", "zero_point_term_to_add_eV": {"r²SCAN+rVV10": 0.04}}, {"quantity": "reaction energy", "definition": "The energy of the path's end less that of the reactants apart. It's negative where the step releases energy. The product is the minimum in which this path ends, and may not be the lowest.", "eV": {"r²SCAN+rVV10": -0.95, "HSE06-D3(BJ)": -0.98, "rev-vdW-DF2": -0.78, "RPBE": -0.44}, "agreement": "The slab's 3 methods with dispersion agree on the sign, and span 0.20 eV, or 21% of r²SCAN+rVV10's value. RPBE, without dispersion, has the same sign as r²SCAN+rVV10.", "zero_point_term_to_add_eV": {"r²SCAN+rVV10": 0.13}}, {"quantity": "reaction energy to the lowest product found", "definition": "The energy of the same bond's splitting, to the lowest product found, which another step's search on this surface had reached in another program, and DFT relaxed again here. No path to that product was calculated. This case's series take this value. Its route or site: over two bonded atoms. In it Zn62 is bonded to O74, O80, Cl96 and Cl94; O71 is bonded to H97, Ga83 and In59; Cl96 is bonded to Zn62; H97 is bonded to O71. The lowest product also has In63–Cl94 formed, and Zn62–O71 and Zn73–Cl94 parted, which its energy includes.", "eV": {"r²SCAN+rVV10": -1.29, "HSE06-D3(BJ)": -1.23, "rev-vdW-DF2": -1.06, "RPBE": -0.55}, "agreement": "The slab's 3 methods with dispersion agree on the sign, and span 0.23 eV, or 18% of r²SCAN+rVV10's value. RPBE, without dispersion, has the same sign as r²SCAN+rVV10."}], "rate_constants": {"about": "log₁₀ of rates in s⁻¹ over one saddle at one site, by harmonic transition-state theory. Each takes its method's energies, and r²SCAN+rVV10's quantum vibrations of the atoms that the zero-point terms cover, with those under 50 cm⁻¹ raised to that. The spread is that of the methods with dispersion. It isn't the whole error, since tunnelling, other paths, anharmonic motion and the other atoms' entropy are left out. None is given where a barrier is too low for the theory, or from a molecule that the method binds by under 3kT. They haven't been checked against measurements, and aren't rates of growth or etching.", "tables": [{"of": "From the gas over the saddle. It's for a free site and an ideal gas at 1 Torr, and holds while adsorbed molecules mostly desorb again. None is given where they would mostly fill the site.", "rates": [{"celsius": 600, "log10_per_second": {"r²SCAN+rVV10": null, "HSE06-D3(BJ)": 4.8, "rev-vdW-DF2": 4.5, "RPBE": 2.2}}]}, {"of": "From the adsorbed complex over the saddle. The molecule can desorb instead, so this doesn't rank gases by how readily they react.", "rates": [{"celsius": 25, "log10_per_second": {"r²SCAN+rVV10": 7.6, "HSE06-D3(BJ)": 8.0, "rev-vdW-DF2": 7.7, "RPBE": 8.5}, "spread_in_decades": 0.4}, {"celsius": 250, "log10_per_second": {"r²SCAN+rVV10": 9.9, "HSE06-D3(BJ)": 10.1, "rev-vdW-DF2": 9.9, "RPBE": null}, "spread_in_decades": 0.2}, {"celsius": 600, "log10_per_second": {"r²SCAN+rVV10": 11.1, "HSE06-D3(BJ)": 11.2, "rev-vdW-DF2": 11.1, "RPBE": null}, "spread_in_decades": 0.1}]}, {"of": "Backwards from the path's end over the saddle.", "rates": [{"celsius": 25, "log10_per_second": {"r²SCAN+rVV10": 4.7, "HSE06-D3(BJ)": 3.5, "rev-vdW-DF2": 6.1, "RPBE": 5.2}, "spread_in_decades": 2.6}, {"celsius": 250, "log10_per_second": {"r²SCAN+rVV10": 8.1, "HSE06-D3(BJ)": 7.4, "rev-vdW-DF2": 8.9, "RPBE": 8.4}, "spread_in_decades": 1.5}, {"celsius": 600, "log10_per_second": {"r²SCAN+rVV10": 9.9, "HSE06-D3(BJ)": 9.5, "rev-vdW-DF2": 10.4, "RPBE": 10.1}, "spread_in_decades": 0.9}]}]}, "states": {"about": "All of these are r²SCAN+rVV10's, unless a key names another method. An atom's number is its place in the cell, and a bonded neighbour is any atom within about 1.3 times the sum of the covalent radii, which at a saddle can be a mere contact. Energies count from the surface before the step, with any arriving gas far away. An imaginary wavenumber is from DFT's curvature along a direction that the optimiser's model gave, so its size is roughly a lower limit. Stiff vibrations are the harmonic ones above 1300 cm⁻¹, of the atoms around the reacting bonds alone. A slab's gap and edges are those of the whole thin slab at its k-points, surface states and underside included, so they aren't the material's own. Where a molecule has no bound empty level, its LUMO is a state of its box. The dipole is the whole cell's, and is positive where its positive end is on top. Bader's charges are from VASP's smooth valence density, in basins that critic2 found, and in tests lay up to 0.23 e from those of our DFT code (about 6% of Si's, and 10% of H's). ", "in_order": [{"state": "the surface before the step", "is": "a minimum", "lengths_Å": {"Zn62–O71": 1.97}, "stiff_vibrations_per_cm": [3259], "bonded_neighbours_Å": {"Zn62": "O74 1.96, O71 1.97, O80 2.05, Cl94 2.30", "O71": "Ga83 1.84, Zn62 1.97, In59 2.15"}, "bader_charges_e": {"Zn62": 1.26, "O71": -1.26}, "gap_eV": {"r²SCAN+rVV10": 1.74, "HSE06-D3(BJ)": 2.86}, "band_edges_from_the_vacuum_eV": {"r²SCAN+rVV10": {"highest_filled": -6.99, "lowest_empty": -5.25}, "HSE06-D3(BJ)": {"highest_filled": -7.83, "lowest_empty": -4.96}}, "dipole_e_Å": -1.15}, {"state": "the arriving gas", "is": "a molecule of HCl", "lengths_Å": {"Cl96–H97": 1.28}, "stiff_vibrations_per_cm": [2979], "bonded_neighbours_Å": {"Cl96": "H97 1.28", "H97": "Cl96 1.28"}, "bader_charges_e": {"Cl96": -0.3, "H97": 0.3}, "homo_lumo_gap_eV": {"r²SCAN+rVV10": 7.79, "HSE06-D3(BJ)": 8.3}}, {"state": "the adsorbed complex", "is": "a minimum off the path, the lowest that was found with the gas whole, which may lie at another site", "energy_eV": -0.69, "lengths_Å": {"Cl96–H97": 1.34, "Cl96–In63": 2.75, "H97–Cl94": 2.01}, "stiff_vibrations_per_cm": [2167, 3242], "bonded_neighbours_Å": {"In63": "O76 1.97, O68 2.03, O82 2.13, O72 2.33, Cl96 2.75", "Cl94": "Zn62 2.36, Zn73 2.52", "Cl96": "H97 1.34, In63 2.75", "H97": "Cl96 1.34"}, "bader_charges_e": {"In63": 1.85, "Cl94": -0.61, "Cl96": -0.39, "H97": 0.4, "sum over the atoms from the gas": 0.0}, "gap_eV": {"r²SCAN+rVV10": 1.83, "HSE06-D3(BJ)": 2.97}, "dipole_e_Å": -1.06, "other_bonds_since_the_reactants": "In63–Cl96 formed"}, {"state": "the path's start", "is": "a minimum", "energy_eV": -0.39, "lengths_Å": {"Zn62–Cl96": 3.24, "Cl96–H97": 1.32, "O71–H97": 1.76, "Zn62–O71": 2.03}}, {"state": "the saddle", "is": "a saddle", "energy_eV": -0.35, "lengths_Å": {"Zn62–Cl96": 2.9, "Cl96–H97": 1.44, "O71–H97": 1.38, "Zn62–O71": 2.13}, "angles_deg": {"H97–Cl96–Zn62": 52, "O71–Zn62–Cl96": 65}, "imaginary_wavenumber_per_cm": 220, "stiff_vibrations_per_cm": [3526], "bonded_neighbours_Å": {"Zn62": "O74 1.93, O80 2.05, O71 2.13, Cl94 2.30", "O71": "Ga83 1.87, Zn62 2.13, In59 2.22", "Cl96": "H97 1.44", "H97": "Cl96 1.44"}, "bader_charges_e": {"Zn62": 1.27, "O71": -1.25, "Cl96": -0.55, "H97": 0.47, "sum over the atoms from the gas": -0.08}, "gap_eV": {"r²SCAN+rVV10": 1.72, "HSE06-D3(BJ)": 2.85}, "dipole_e_Å": -1.36}, {"state": "the path's end", "is": "a minimum", "energy_eV": -0.95, "lengths_Å": {"Zn62–Cl96": 2.23, "Cl96–H97": 2.12, "O71–H97": 0.98, "Zn62–O71": 3.37}, "stiff_vibrations_per_cm": [3469, 3657], "bonded_neighbours_Å": {"Zn62": "O74 1.94, O80 2.04, Cl96 2.23, Cl94 2.37", "O71": "H97 0.98, Ga83 1.88, In59 2.15", "Cl96": "Zn62 2.23", "H97": "O71 0.98"}, "bader_charges_e": {"Zn62": 1.23, "O71": -1.29, "Cl96": -0.64, "H97": 0.65, "sum over the atoms from the gas": 0.02}, "gap_eV": {"r²SCAN+rVV10": 1.61, "HSE06-D3(BJ)": 2.74}, "dipole_e_Å": -1.26}]}, "structures": {"about": "Positions in Å of the reacting groups and the atoms that hold them, with the vacuum along +z. The minima and saddles are r²SCAN+rVV10's. The slab is periodic in its plane, so two bonded atoms may be printed a cell apart.", "the path's start": "In59 6.39 1.15 13.70; Zn62 9.17 0.13 15.89; O71 7.21 -0.04 15.35; O74 9.44 2.00 15.47; O80 10.37 -1.12 14.81; Ga83 6.74 -1.82 15.57; Cl94 10.22 -0.74 17.74; Cl96 7.11 1.62 17.91; H97 6.93 0.93 16.79", "the saddle": "In59 6.39 1.18 13.68; Zn62 9.23 0.16 15.98; O71 7.20 -0.05 15.34; O74 9.46 2.00 15.45; O80 10.36 -1.11 14.83; Ga83 6.74 -1.84 15.57; Cl94 10.35 -0.74 17.77; Cl96 7.27 1.34 17.76; H97 7.03 0.66 16.51", "the path's end": "In59 6.26 1.23 13.63; Zn62 9.65 0.17 16.27; O71 6.42 -0.11 15.32; O74 9.37 1.90 15.43; O80 10.43 -1.12 14.90; Ga83 6.62 -1.94 15.65; Cl94 11.43 -0.47 17.69; Cl96 8.00 -0.30 17.71; H97 6.76 0.36 16.11"}, "notes_on_the_results": {"doubts": ["The search met a form of the surface 0.15 eV below the one that it began from, and energies count from the lower. A state that doesn't share that form may be too high by about as much.", "One of the adsorbed forms that were tried reacted as DFT relaxed it, by this step or another, so there may be a way with no barrier."]}, "run_times": ["search for the lowest product with the learned potential PET-MAD and D3(BJ) (95 atoms): 305 s on 16 vCPUs (AMD EPYC).", "r²SCAN+rVV10 relaxation in VASP, with the learned potential PET-MAD choosing the steps, 11 runs (93 to 97 atoms): 611 to 4,347 s each on 32 vCPUs (AMD EPYC, Intel Xeon).", "r²SCAN+rVV10 single point in VASP, after a rough start in RPBE, 14 runs (93 to 97 atoms): 531 to 1,449 s each on 32 vCPUs (AMD EPYC, Intel Xeon).", "r²SCAN+rVV10 relaxation of a molecule in VASP, with the learned potential PET-MAD choosing the steps (2 atoms): 57 s on 8 vCPUs (AMD EPYC).", "r²SCAN+rVV10 single point of a molecule in VASP, after a rough start in RPBE (2 atoms): 91 s on 8 vCPUs (AMD EPYC).", "relaxations with the learned potential PET-MAD and D3(BJ) (95 atoms): 241 s on 8 vCPUs (AMD EPYC).", "search for the step's paths with the learned potential PET-MAD and D3(BJ) (97 atoms): 1,292 s on 16 vCPUs (AMD EPYC).", "starts for a second search with the learned potential PET-MAD and D3(BJ) (97 atoms): 242 s on 8 vCPUs (AMD EPYC).", "searches for saddles and their ends with a learned potential, and not DFT (97 atoms): 25 s on one shared H100.", "single points on a second search's paths with the learned potential PET-MAD and D3(BJ) (97 atoms): 89 s on 4 vCPUs (Intel Xeon).", "r²SCAN+rVV10 search for saddles and their ends in VASP, with the learned potential PET-MAD choosing the steps (97 atoms): 11,725 s on 32 vCPUs (AMD EPYC).", "rev-vdW-DF2 single point in VASP, after a rough start in RPBE, 5 runs (95 to 97 atoms): 597 to 912 s each on 16 vCPUs (AMD EPYC, Intel Xeon).", "RPBE single point in VASP, after a rough start in RPBE, 5 runs (95 to 97 atoms): 321 to 490 s each on 16 vCPUs (AMD EPYC, Intel Xeon).", "HSE06-D3(BJ) single point in VASP, after a rough start in RPBE, 5 runs (95 to 97 atoms): 782 to 2,355 s each on 32 vCPUs (AMD EPYC).", "rev-vdW-DF2 single point of a molecule in VASP, after a rough start in RPBE (2 atoms): 48 s on 8 vCPUs (AMD EPYC).", "RPBE single point of a molecule in VASP, after a rough start in RPBE (2 atoms): 26 s on 8 vCPUs (AMD EPYC).", "HSE06-D3(BJ) single point of a molecule in VASP, after a rough start in RPBE (2 atoms): 37 s on 8 vCPUs (AMD EPYC).", "r²SCAN+rVV10 force constants by finite differences in VASP, 4 runs (95 to 97 atoms): 6,040 to 9,423 s each on 32 vCPUs (AMD EPYC, Intel Xeon).", "r²SCAN+rVV10 force constants by finite differences in VASP (2 atoms): 359 s on 8 vCPUs (AMD EPYC)."]}